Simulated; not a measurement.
{"formula": "CsBeCl3", "space_group": "C2/m", "property": "band gap", "method": {"name": "HSE06, without phonons or spin–orbit coupling, but for the values that name the coupling", "program": "dft"}, "notes": ["HSE06's band edges were sought on its k-mesh, at points where the ground state's bands lie at or near their edges, and where its own levels pointed to a narrower gap. So a place that symmetry doesn't fix is usually taken from those bands, and is only rough.", "Coordinates of k are in the reciprocal axes of the conventional cell."], "values": {"band_gap_eV": 7.36, "gap_type": "indirect", "valence_top_at": "near k = (0.17, 0.5, 0.46)", "conduction_bottom_at": "Γ", "least_direct_gap_eV": 7.46, "least_direct_gap_at": "Γ", "band_gap_with_spin_orbit_eV": 7.36}, "structure": {"cell": {"a": 11.082, "b": 8.97, "c": 5.521, "beta": 89.58}, "sites": [["Cs", "4i", 0.1764, 0, 0.7124], ["Be", "4g", 0, 0.3457, 0], ["Cl", "4i", 0.3976, 0, 0.1962], ["Cl", "8j", 0.1021, 0.2233, 0.2152]], "relaxed_in": "r²SCAN+rVV10", "starting_structure": "a calculated one from the Open Quantum Materials Database"}, "ground_state": {"method": "r²SCAN+rVV10", "program": "dft", "energy_above_hull_meV_per_atom": 0, "band_gap_eV": 6.61, "magnetic_order": "none"}, "notes_on_the_results": {"notes": ["Spin–orbit coupling doesn't change the gap in r²SCAN on this structure, and so is taken not to change HSE06's.", "The remaining notes are on the crystal's structure and ground state.", "An estimate puts this formula's other structure higher. It rests on a stored DFT result in the DFT code's r²SCAN, shifted by a fit to the scale of the DFT code's r²SCAN+rVV10. Only the shift depends on a structure that a learned potential relaxed."], "on_the_method": {"known_error": "In our tests on 19 halides to which it gave over 6 eV, HSE06 was 2 eV narrower than the measured gap on average."}}, "run_times": {"this_property": ["HSE06 single point with band energies (10 atoms, 30 k-points, bands at 6 k-points): 11 s on 16 vCPUs (Intel Xeon).", "r²SCAN single point, 2 runs (10 atoms): 7 s (147 k-points) and 9 s (30 k-points) on 4 vCPUs.", "r²SCAN single point with band energies, 2 runs (10 atoms, 30 k-points): 11 s (bands at 28 k-points) and 27 s (bands at 77 k-points) on 4 vCPUs (Intel Xeon).", "r²SCAN+SOC single point with band energies (10 atoms, 30 k-points, with a search for the band edges over many further k-points): 13 s on 16 vCPUs (Intel Xeon).", "Together these used 10 vCPU-minutes.", "Of these, the runs added for a study of the band edges with spin–orbit coupling (methods run: r²SCAN, r²SCAN+SOC) used 7.1 vCPU-minutes.", "A calculation may also rest on runs that weren't added for it."]}}